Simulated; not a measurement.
{"formula": "HfCuGe", "space_group": "P6_3/mmc", "property": "Bader charges", "method": {"name": "r²SCAN, with Bader's analysis of the density", "program": "our DFT code", "known_error": "In our tests on over 100 crystals, our DFT code's and VASP's mean charges of an element differed by 0.01 e in the median, and by about 0.3 e at most, in perchlorates, where our DFT code's match a calculation with all the electrons."}, "notes": ["A Bader charge is not an oxidation state: in a salt it's usually smaller, and in an alloy it also counts how the atoms share the space.", "Our own script averages the atoms' charges, and gives any maximum of the density on a bond between two like atoms of a non-metal or metalloid to those atoms.", "Electrons between the atoms, as in an electride, count as an atom's unless the density has a maximum there.", "The values leave out spin–orbit coupling."], "caution": "The crystal's structure or ground state is in some doubt; see the notes after the results.", "values": {"mean_charges_e": {"Hf": 1.54, "Cu": -0.52, "Ge": -1.02}, "mean_basin_volumes_Å3": {"Hf": 14.2, "Cu": 14.1, "Ge": 19.2}}, "structure": {"cell": {"a": 4.101, "c": 6.524}, "sites": [["Hf", "2a", 0, 0, 0], ["Cu", "2c", "1/3", "2/3", 0.25], ["Ge", "2d", "1/3", "2/3", 0.75]], "relaxed_in": "r²SCAN", "starting_structure": "a guess, made by putting other elements into a known structure and scaling its cell"}, "ground_state": {"method": "r²SCAN", "program": "our DFT code", "energy_above_hull_meV_per_atom": 71, "magnetic_order": "none"}, "notes_on_the_results": {"notes": ["The remaining notes are on the crystal's structure and ground state.", "The crystal's relaxation began in space group P6_3mc with 6 atoms in the primitive cell, and ended within 0.03 Å of the higher symmetry of space group P6_3/mmc.", "The crystal lies 71 meV per atom above another structure of this formula, one from the Materials Project in space group I4/mmm."]}, "run_times": {"this_property": ["Our DFT code, r²SCAN single point with Bader charges (6 atoms, 1,152 k-points): 32 s on 4 vCPUs (Intel Xeon)."]}}